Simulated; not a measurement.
{"formula": "Ca8Au2Sn", "space_group": "C2/m", "property": "relaxed structure and formation energy", "method": {"name": "r²SCAN", "program": "our DFT code", "known_error": "On alloys and other crystals with few anions or none in our tests, it missed measured formation enthalpies by 0.05 eV per atom and volumes by 1.5% on average. Its competing phases and elements may have used any of our builds. Put on one zero, their energies agreed within 0.13 meV per atom in nine of ten, but about one magnetic run in fifty ended in another state."}, "notes": ["A learned potential took the relaxation's first steps, and DFT finished it. No distortion of lower symmetry was looked for, except any that an order of spins or orbitals brings, so the crystal may be unstable against one.", "The values with spin–orbit coupling rest on a further run, with no atom moved. All the others leave it out. In our tests on six compounds, our DFT code and VASP differed by 0.01 eV per atom on average in the coupling's effect on the formation energy.", "The hull is built from a list of measured and predicted phases of these elements, in the same method. Most of those were relaxed by a learned potential and then loosely by DFT, which in a few left the potential's cell as it was.", "In our tests the cohesive energies of 22 transition metals missed by 0.4 eV per atom on average, and a compound carries its elements' errors in proportion.", "The states at the Fermi level are averaged over about 0.1 eV.", "A label such as Ca1 counts that element's sites, in the structure's order.", "The formation energy is relative to fcc Ca, fcc Au and grey Sn.", "Our list of phases has no other structure of this formula, so none was compared.", "r²SCAN puts grey tin, the reference for Sn, about 0.1 eV per atom too far below white tin, the metal (against the real difference in Mehl et al., arXiv:2010.07168). So a metal's formation energy can be about 0.1 eV too high for each Sn atom, as our fit to measured intermetallics also finds, with a wide scatter. That changes its energy above the hull only where elemental Sn is a competing phase."], "structure": {"cell": {"a": 9.345, "b": 13.832, "c": 5.608, "beta": 104.17}, "sites": [["Ca", "4g", 0, 0.2405, 0], ["Ca", "4i", 0.3757, 0, 0.1938], ["Ca", "8j", 0.195, 0.1311, 0.5833], ["Au", "4h", 0, 0.3163, 0.5], ["Sn", "2a", 0, 0, 0]], "relaxed_in": "r²SCAN", "before_relaxation": {"source": "a calculated one from the Alexandria database", "space_group": "C2/m", "cell": {"a": 9.339, "b": 13.88, "c": 5.668, "beta": 104.6}, "sites": [["Ca", "4g", 0, 0.2393, 0], ["Ca", "4i", 0.3755, 0, 0.1921], ["Ca", "8j", 0.1959, 0.13, 0.5841], ["Au", "4h", 0, 0.3164, 0.5], ["Sn", "2a", 0, 0, 0]]}}, "values": {"formation_energy_eV_per_atom": -0.5, "energy_above_hull_meV_per_atom": 73, "cohesive_energy_eV_per_atom": 2.93, "band_gap_eV": 0.0, "states_at_fermi_level_per_eV_per_atom": 0.51, "unenhanced_sommerfeld_coefficient_mJ_per_K2_per_mol_of_atoms": 1.2, "density_g_per_cm3": 3.94, "volume_Å3_per_atom": 31.94, "magnetic_order": "none", "formation_energy_with_spin_orbit_eV_per_atom": -0.513, "band_gap_with_spin_orbit_eV": 0.0, "states_at_fermi_level_with_spin_orbit_per_eV_per_atom": 0.5, "dimensions_of_bonding": 3, "is_polar": false, "nearest_neighbours_Å": {"Ca–Au": 2.99, "Ca–Sn": 3.33}, "neighbours": {"Ca1": "2 Au at 2.99 Å (139° apart), 1 Sn at 3.33 Å and 8 Ca at 3.63 to 4.00 Å", "Ca2": "2 Au at 3.13 Å, 1 Sn at 3.41 Å and 8 Ca at 3.55 to 4.00 Å", "Ca3": "2 Au at 3.09 and 3.11 Å (108° apart), 8 Ca at 3.53 to 3.88 Å and 2 Sn at 3.76 and 3.79 Å", "Au": "8 Ca at 2.99 to 3.13 Å [square antiprism]", "Sn": "12 Ca at 3.33 to 3.79 Å [cuboctahedron]"}, "lowest_mixture_of_other_formulas": [{"formula": "Ca5Au2", "space_group": "C2/c", "share_of_atoms": 0.636, "formation_energy_eV_per_atom": -0.573, "structure_is_from": "the Materials Project"}, {"formula": "Ca2Sn", "space_group": "Pnma", "share_of_atoms": 0.273, "formation_energy_eV_per_atom": -0.766, "structure_is_from": "the Materials Project"}, {"formula": "Ca", "share_of_atoms": 0.091}], "energy_above_that_mixture_meV_per_atom": 73}, "notes_on_the_results": {"notes": ["No moments survive from a start with parallel spins."]}, "run_times": {"relaxation_and_ground_state": ["The learned potential PET-MAD, first guess at the structure, which DFT may not use (11 atoms): 15 s on 4 vCPUs (AMD EPYC).", "Our DFT code, r²SCAN single point, 2 runs (11 atoms): 15 s (96 k-points, light settings) and 43 s (30 k-points, spin-polarised) on 4 vCPUs (AMD EPYC).", "Our DFT code, r²SCAN single point, 2 runs (11 atoms): 16 s (288 k-points) and 26 s (96 k-points, spin-polarised, light settings) on 16 vCPUs (AMD EPYC).", "Our DFT code, r²SCAN relaxation (11 atoms, 135 k-points, 5 steps): 20 s on 16 vCPUs (AMD EPYC).", "Our DFT code, r²SCAN single point with band energies (11 atoms, 144 k-points, bands at 219 k-points): 21 s on 16 vCPUs (AMD EPYC).", "Our DFT code, r²SCAN single point with density of states (11 atoms, 54 k-points, 432-point k-mesh for the density of states): 10 s on 16 vCPUs (AMD EPYC).", "Our DFT code, r²SCAN+SOC single point with density of states (11 atoms, 54 k-points, 432-point k-mesh for the density of states): 43 s on 16 vCPUs (AMD EPYC).", "Together these used 41 vCPU-minutes."]}}